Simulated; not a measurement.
{"formula": "TaNbW", "space_group": "Cmcm", "property": "plasma frequency and Fermi velocity", "method": {"name": "r²SCAN", "program": "The DFT code and BoltzTraP2 26.3.1", "known_error": "In our tests on 28 metals, its plasma frequencies missed the measured ones by 13% in the median and were mostly too high, most of all in the magnets Fe and FeSn, at 1.7 and 2.6 times the measured."}, "notes": ["BoltzTraP2 interpolated the bands from 2213 irreducible k-points. The sums over the Fermi surface are at 300 K, without spin–orbit coupling. The plasma frequency is Drude's, unscreened. All electrons are taken to have one mean free path λ, which isn't calculated. Correlations that make electrons heavier are left out."], "structure": {"cell": {"a": 4.587, "b": 9.82, "c": 4.59}, "sites": [["Ta", "4c", 0, 0.0887, 0.25], ["Nb", "4c", 0, 0.4108, 0.25], ["W", "4c", 0, 0.7507, 0.25]], "relaxed_in": "r²SCAN", "starting_structure": "a calculated one from the Alexandria database"}, "values": {"plasma_frequency_eV": 6.83, "rms_fermi_velocity_1e5_m_per_s": 5.69, "resistivity_times_mean_free_path_1e-16_ohm_m2": 6.52, "lowest_plasma_frequency_eV": 5.3, "highest_plasma_frequency_eV": 7.61, "resistivity_times_mean_free_path_along_best_axis_1e-16_ohm_m2": 5.24, "resistivity_times_mean_free_path_along_worst_axis_1e-16_ohm_m2": 11.1}, "ground_state": {"method": "r²SCAN", "program": "dft", "energy_above_hull_meV_per_atom": 22, "magnetic_order": "none"}, "notes_on_the_results": {"notes": ["The plasma frequency is 7.61 eV along c, 7.33 along a and 5.30 along b, with a root mean square of 6.83. On their own k-mesh, these sums have 0.95 states per eV and atom at the Fermi level.", "The resistivity times λ is 5.24 × 10⁻¹⁶ Ω m² along c, 5.59 along a and 11.1 along b, with a harmonic mean of 6.52."]}, "run_times": {"this_property": ["r²SCAN single point with band energies (6 atoms, 480 k-points, bands at 125 k-points): 25 s on 4 vCPUs (Intel Xeon).", "r²SCAN single point with band energies, 7 runs (6 atoms, 480 k-points): from 8 s (bands at 320 k-points) to 23 s (bands at 808 k-points) on 16 vCPUs, summing to 1.8 min.", "BoltzTraP2, band interpolation and Boltzmann transport, 4 runs (6 atoms, 7 bands): from 14 s (320 irreducible k-points) to 60 s (2,213 irreducible k-points) on 4 vCPUs (AMD EPYC), summing to 1.8 min.", "Together these used 38 vCPU-minutes."]}}